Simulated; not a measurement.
{"material": "PbTiO₃/KTa₀.₅Sb₀.₅O₃ on PbTiO₃(001)", "family": "junctions of perovskite oxides", "design": {"substrate": "PbTiO3", "face": "001", "first": "PbTiO3", "second": "KTa0.5Sb0.5O3"}, "junction": "PbTiO₃/KTa₀.₅Sb₀.₅O₃ on PbTiO₃(001)", "structure": "perovskite", "substrate": "PbTiO₃", "face": "(001)", "method": {"program": "dft", "version": "0.2.0 for most permittivities and relaxations of superlattices", "settings": "PAW at 520 eV. Each layer is relaxed in r²SCAN as a strained bulk crystal. Its band edges are those of a dielectric-dependent hybrid, which is PBE0 with its share of exact exchange set once to the inverse of the layer's electronic permittivity in r²SCAN. r²SCAN adds the shifts from a finer k-mesh and from spin–orbit coupling. The potentials at the atoms of an r²SCAN superlattice line up the two layers, whose middles are held while the interfaces relax, and the barriers are the mean of its two interfaces'."}, "check_against_measurements": {"summary": "The barrier for holes was compared with five measured junctions (Schafranek et al., 2011; Treske et al., 2015; Baniecki et al., 2017; Kim et al., 2019; Hoffmann et al., 2026), which are too few for a verdict. Two of the five are photoemission values that their authors think 0.3 and 0.4 eV too small, and two more junctions were left out since laboratories disagree. Its mean error was 0.58 eV in a value, more than the measured values' mean size of 0.34 eV, and 0.43 eV in a change between two junctions, which beats predicting no change (0.73 eV) only through one of the five. Two barriers calculated as 1.1 eV were measured as 0.16 and 0.30 eV, and one calculated as −0.54 eV as 0.15 eV. HSE06, which hadn't been chosen beforehand, did better on the same five, with 0.37 eV in a value and 0.16 eV in a change. The barrier for electrons did worse than predicting no change, with a mean error of 1.2 eV on six junctions, whose values were derived from valence offsets and gaps, or from tunnelling fits that their authors call underestimates (Kim et al., 2017 and 2019; Cho et al., 2021). Alloys and the gaps are unchecked.", "properties": {"barrier for holes": {"bar": "missed, with too few cases, an error in a change of 0.43 eV, against a bar of 0.35 and 0.73 for predicting no change, and an error in a value of 0.58 eV, against a bar of 0.17", "least_change_taken_as_resolved": "0.75 eV"}}, "failed": {"barrier for electrons": "an error in a change of 0.83 eV, against a bar of 0.13 and 0.27 for predicting no change"}}, "warnings": "An alloy is one small ordered cell, the interfaces are undoped, and the atoms don't vibrate. Whether a layer could be grown, or would relax its strain, separate or take another structure, is untested. Each bulk layer keeps a centre of inversion, so a ferroelectric is calculated unpolarised. The superlattice's free planes can polarise. In five junctions with a titanate, barring their moves in the plane changed the r²SCAN line-up by up to 0.05 eV. Relaxed in the DFT code's r²SCAN, eleven alloys' lattice constants lay from 0.1% below to 0.8% above the interpolated ones, so an alloy's strains can be out by that much. Two B cations in equal amounts are in rock-salt order, whose gap may be far from a random alloy's. The layers share an AO plane at one interface and a BO₂ plane at the other, and the barriers are the mean of the two. Those planes leave no charge even where the cations' valences differ, so any electron gas is left out.", "definitions": "The barrier for electrons is the second layer's conduction edge less the first's, and that for holes is the first's valence edge less the second's. Of the four methods, the last is the result, and the only one that the check against measurements speaks of. The substrate only sets the lattice in the plane. Strain is positive under tension, against a lattice that in an alloy is interpolated linearly between calculated ones.", "barriers_from_the_first_layer_into_the_second_eV": {"r²SCAN": {"electrons": 0.96, "holes": 0.734}, "HSE06": {"electrons": 0.842, "holes": 1.129}, "dielectric-dependent hybrid": {"electrons": 1.217, "holes": 1.603}, "that hybrid with spin–orbit coupling": {"electrons": 1.245, "holes": 1.595}}, "calculated_alignment": "straddling (type I)", "layers": [{"material": "PbTiO₃", "is_an_ordered_model_of_an_alloy": false, "strains_along_the_cell_vectors_in_the_plane_percent": [0.0, 0.0], "principal_strains_in_the_plane_percent": [-0.0, -0.0], "strain_along_the_growth_percent": -0.04, "mean_bonds_A": {"Ti–O": 1.969}, "mean_B_O_B_angles_degrees": {"in the plane": 175.1, "across the plane": 173.2}, "electronic_permittivity_r2scan": 7.59, "share_of_exact_exchange": 0.132, "orbitals_of_the_edges_r2scan": {"valence": {"O 2p": 0.735, "Pb 6s": 0.264}, "conduction": {"Ti 3d": 0.999}}, "gap_eV": {"r²SCAN": 1.869, "HSE06": 2.681, "dielectric-dependent hybrid": 2.5, "that hybrid with spin–orbit coupling": 2.467}, "structure_before_relaxing_A": {"symbols": ["O", "O", "O", "O", "O", "O", "O", "O", "O", "O", "O", "O", "Ti", "Ti", "Ti", "Ti", "Pb", "Pb", "Pb", "Pb"], "cell": [[5.564, 0.0, 0.0], [0.0, 5.564, 0.0], [0.0, 0.0, 7.869]], "positions": [[1.2519, 1.5301, -0.196717], [4.0339, 1.2519, 0.196717], [1.5301, 4.3121, -0.196717], [4.3121, 4.0339, 0.196717], [0.278211, 0.0, 1.96725], [2.503789, 2.782, 1.96725], [1.2519, 1.5301, 4.131217], [4.0339, 1.2519, 3.737783], [1.5301, 4.3121, 4.131217], [4.3121, 4.0339, 3.737783], [-0.278211, 0.0, 5.90175], [3.060211, 2.782, 5.90175], [0.0, 0.0, 0.0], [2.782, 2.782, 0.0], [0.0, 0.0, 3.9345], [2.782, 2.782, 3.9345], [2.782, 0.0, 1.96725], [0.0, 2.782, 1.96725], [2.782, 0.0, 5.90175], [0.0, 2.782, 5.90175]]}, "structure_after_relaxing_A": {"symbols": ["O", "O", "O", "O", "O", "O", "O", "O", "O", "O", "O", "O", "Ti", "Ti", "Ti", "Ti", "Pb", "Pb", "Pb", "Pb"], "cell": [[5.564, 0.0, 0.0], [0.0, 5.564, 0.0], [0.0, 0.0, 7.865504]], "positions": [[1.386644, 1.395378, 7.780727], [4.168644, 1.386622, 0.084777], [1.395356, 4.177378, 7.780727], [4.177356, 4.168622, 0.084777], [0.11745, 0.000307, 1.966376], [2.66455, 2.782307, 1.966376], [1.386644, 1.395378, 4.017528], [4.168644, 1.386622, 3.847975], [1.395356, 4.177378, 4.017528], [4.177356, 4.168622, 3.847975], [5.44655, -0.000307, 5.899128], [2.89945, 2.781693, 5.899128], [-0.0, 0.0, 0.0], [2.782, 2.782, 0.0], [-0.0, 0.0, 3.932752], [2.782, 2.782, 3.932752], [2.786169, -0.000458, 1.966376], [-0.004169, 2.781542, 1.966376], [2.777831, 0.000458, 5.899128], [0.004169, 2.782458, 5.899128]]}}, {"material": "KTa₀.₅Sb₀.₅O₃", "is_an_ordered_model_of_an_alloy": true, "strains_along_the_cell_vectors_in_the_plane_percent": [-1.08, -1.08], "principal_strains_in_the_plane_percent": [-1.08, -1.08], "strain_along_the_growth_percent": 0.3, "mean_bonds_A": {"Ta–O": 1.977, "Sb–O": 1.976}, "mean_B_O_B_angles_degrees": {"in the plane": 180.0, "across the plane": 180.0}, "electronic_permittivity_r2scan": 4.14, "share_of_exact_exchange": 0.241, "orbitals_of_the_edges_r2scan": {"valence": {"O 2p": 1.0}, "conduction": {"O 2s": 0.209, "O 2p": 0.137, "Ta 6s": 0.009, "Ta 5d": 0.265, "Sb 5s": 0.377}}, "gap_eV": {"r²SCAN": 3.564, "HSE06": 4.651, "dielectric-dependent hybrid": 5.321, "that hybrid with spin–orbit coupling": 5.308}, "structure_before_relaxing_A": {"symbols": ["O", "O", "O", "O", "O", "O", "O", "O", "O", "O", "O", "O", "Ta", "Sb", "Sb", "Ta", "K", "K", "K", "K"], "cell": [[5.564, 0.0, 0.0], [0.0, 5.564, 0.0], [0.0, 0.0, 8.006207]], "positions": [[1.2519, 1.5301, -0.200179], [4.0339, 1.2519, 0.200179], [1.5301, 4.3121, -0.200179], [4.3121, 4.0339, 0.200179], [0.278167, 0.0, 2.001552], [2.503833, 2.782, 2.001552], [1.2519, 1.5301, 4.203283], [4.0339, 1.2519, 3.802925], [1.5301, 4.3121, 4.203283], [4.3121, 4.0339, 3.802925], [-0.278167, 0.0, 6.004655], [3.060167, 2.782, 6.004655], [0.0, 0.0, 0.0], [2.782, 2.782, 0.0], [0.0, 0.0, 4.003104], [2.782, 2.782, 4.003104], [2.782, 0.0, 2.001552], [0.0, 2.782, 2.001552], [2.782, 0.0, 6.004655], [0.0, 2.782, 6.004655]]}, "structure_after_relaxing_A": {"symbols": ["O", "O", "O", "O", "O", "O", "O", "O", "O", "O", "O", "O", "Ta", "Sb", "Sb", "Ta", "K", "K", "K", "K"], "cell": [[5.564, 0.0, 0.0], [0.0, 5.564, 0.0], [0.000116, 0.0, 7.977515]], "positions": [[1.392258, 1.392211, 7.97748], [4.171806, 1.392136, 3.1e-05], [1.39231, 4.171864, 7.977484], [4.171858, 4.171789, 3.6e-05], [4.6e-05, -1.9e-05, 1.993046], [2.782012, 2.781981, 1.995711], [1.389864, 1.389864, 3.988789], [4.1742, 1.389789, 3.988722], [1.389916, 4.174211, 3.988793], [4.174252, 4.174136, 3.988726], [5.56407, 1.9e-05, 5.984469], [2.782104, 2.782019, 5.981804], [0.0, 0.0, 0.0], [2.782, 2.782, -0.0], [5.8e-05, 0.0, 3.988758], [2.782058, 2.782, 3.988758], [2.782043, -1.1e-05, 1.994394], [1.5e-05, 2.781989, 1.994364], [2.782073, 1.1e-05, 5.983122], [0.000101, 2.782011, 5.983151]]}}], "superlattice": {"thicknesses_A": {"KTa₀.₅Sb₀.₅O₃": 21.9, "PbTiO₃": 25.6}, "atoms_held": [1, 3, 6, 8, 11, 14, 17, 20, 23, 26, 29, 31, 34, 36, 39, 42, 45, 48, 51, 53, 56, 59, 63, 66, 70, 73, 76, 79, 82, 85, 89, 92, 95, 98, 102, 105, 108, 111, 115, 118], "structure_before_relaxing_A": {"symbols": ["O", "O", "O", "O", "O", "O", "O", "O", "O", "O", "O", "O", "O", "O", "O", "O", "O", "O", "O", "O", "O", "O", "O", "O", "O", "O", "O", "O", "O", "O", "O", "O", "O", "Ta", "Ta", "Ta", "Sb", "Sb", "Sb", "Sb", "Sb", "Ta", "Ta", "Ta", "K", "K", "K", "K", "K", "K", "K", "K", "K", "K", "K", "O", "O", "O", "O", "O", "O", "O", "O", "O", "O", "O", "O", "O", "O", "O", "O", "O", "O", "O", "O", "O", "O", "O", "O", "O", "O", "O", "O", "O", "O", "O", "O", "O", "O", "O", "O", "O", "O", "O", "Ti", "Ti", "Ti", "Ti", "Ti", "Ti", "Ti", "Ti", "Ti", "Ti", "Ti", "Ti", "Ti", "Pb", "Pb", "Pb", "Pb", "Pb", "Pb", "Pb", "Pb", "Pb", "Pb", "Pb", "Pb", "Pb"], "cell": [[5.564, 0.0, 0.0], [0.0, 5.564, 0.0], [0.000319, 0.0, 47.501054]], "positions": [[1.392461, 1.392211, 47.501019], [1.392258, 1.392211, 7.97748], [1.392374, 1.392211, 15.954995], [4.171922, 1.392136, 7.977546], [4.172038, 1.392136, 15.955061], [1.392513, 4.171864, 47.501023], [1.39231, 4.171864, 7.977484], [1.392426, 4.171864, 15.954999], [4.171974, 4.171789, 7.977551], [4.17209, 4.171789, 15.955066], [4.6e-05, 5.563981, 1.993046], [0.000162, 5.563981, 9.970561], [0.000278, 5.563981, 17.948076], [2.782012, 2.781981, 1.995711], [2.782128, 2.781981, 9.973226], [2.782244, 2.781981, 17.950741], [1.389864, 1.389864, 3.988789], [1.38998, 1.389864, 11.966304], [1.390096, 1.389864, 19.943819], [4.1742, 1.389789, 3.988722], [4.174316, 1.389789, 11.966237], [4.174432, 1.389789, 19.943752], [1.389916, 4.174211, 3.988793], [1.390032, 4.174211, 11.966308], [1.390148, 4.174211, 19.943823], [4.174252, 4.174136, 3.988726], [4.174368, 4.174136, 11.966241], [4.174484, 4.174136, 19.943756], [7e-05, 1.9e-05, 5.984469], [0.000186, 1.9e-05, 13.961984], [2.782104, 2.782019, 5.981804], [2.78222, 2.782019, 13.959319], [2.782336, 2.782019, 21.936834], [0.0, 0.0, -0.0], [0.000116, 0.0, 7.977515], [0.000232, 0.0, 15.95503], [2.782116, 2.782, 7.977515], [2.782232, 2.782, 15.95503], [5.8e-05, 0.0, 3.988758], [0.000174, 0.0, 11.966273], [0.00029, 0.0, 19.943788], [2.782058, 2.782, 3.988758], [2.782174, 2.782, 11.966273], [2.78229, 2.782, 19.943788], [2.782043, 5.563989, 1.994394], [2.782159, 5.563989, 9.971909], [2.782275, 5.563989, 17.949424], [1.5e-05, 2.781989, 1.994364], [0.000131, 2.781989, 9.971879], [0.000247, 2.781989, 17.949394], [2.782073, 1.1e-05, 5.983122], [2.782189, 1.1e-05, 13.960637], [0.000101, 2.782011, 5.983151], [0.000217, 2.782011, 13.960666], [0.000333, 2.782011, 21.938181], [1.386963, 1.395378, 23.819765], [1.386963, 1.395378, 31.685269], [1.386963, 1.395378, 39.550773], [4.168963, 1.386622, 23.989319], [4.168963, 1.386622, 31.854823], [4.168963, 1.386622, 39.720327], [4.168644, 1.386622, 0.084777], [1.395675, 4.177378, 23.819765], [1.395675, 4.177378, 31.685269], [1.395675, 4.177378, 39.550773], [4.177675, 4.168622, 23.989319], [4.177675, 4.168622, 31.854823], [4.177675, 4.168622, 39.720327], [4.177356, 4.168622, 0.084777], [0.117769, 0.000307, 25.870918], [0.117769, 0.000307, 33.736422], [0.117769, 0.000307, 41.601926], [2.664869, 2.782307, 25.870918], [2.664869, 2.782307, 33.736422], [2.664869, 2.782307, 41.601926], [1.386963, 1.395378, 27.92207], [1.386963, 1.395378, 35.787574], [1.386963, 1.395378, 43.653078], [4.168963, 1.386622, 27.752517], [4.168963, 1.386622, 35.618021], [4.168963, 1.386622, 43.483525], [1.395675, 4.177378, 27.92207], [1.395675, 4.177378, 35.787574], [1.395675, 4.177378, 43.653078], [4.177675, 4.168622, 27.752517], [4.177675, 4.168622, 35.618021], [4.177675, 4.168622, 43.483525], [5.446869, 5.563693, 21.938166], [5.446869, 5.563693, 29.80367], [5.446869, 5.563693, 37.669174], [5.446869, 5.563693, 45.534678], [2.899769, 2.781693, 29.80367], [2.899769, 2.781693, 37.669174], [2.899769, 2.781693, 45.534678], [0.000319, 0.0, 23.904542], [0.000319, 0.0, 31.770046], [0.000319, 0.0, 39.63555], [2.782319, 2.782, 23.904542], [2.782319, 2.782, 31.770046], [2.782319, 2.782, 39.63555], [2.782, 2.782, 0.0], [0.000319, 0.0, 27.837294], [0.000319, 0.0, 35.702798], [0.000319, 0.0, 43.568302], [2.782319, 2.782, 27.837294], [2.782319, 2.782, 35.702798], [2.782319, 2.782, 43.568302], [2.786488, 5.563542, 25.870918], [2.786488, 5.563542, 33.736422], [2.786488, 5.563542, 41.601926], [5.56015, 2.781542, 25.870918], [5.56015, 2.781542, 33.736422], [5.56015, 2.781542, 41.601926], [2.77815, 0.000458, 21.938166], [2.77815, 0.000458, 29.80367], [2.77815, 0.000458, 37.669174], [2.77815, 0.000458, 45.534678], [0.004488, 2.782458, 29.80367], [0.004488, 2.782458, 37.669174], [0.004488, 2.782458, 45.534678]]}, "structure_after_relaxing_A": {"symbols": ["O", "O", "O", "O", "O", "O", "O", "O", "O", "O", "O", "O", "O", "O", "O", "O", "O", "O", "O", "O", "O", "O", "O", "O", "O", "O", "O", "O", "O", "O", "O", "O", "O", "Ta", "Ta", "Ta", "Sb", "Sb", "Sb", "Sb", "Sb", "Ta", "Ta", "Ta", "K", "K", "K", "K", "K", "K", "K", "K", "K", "K", "K", "O", "O", "O", "O", "O", "O", "O", "O", "O", "O", "O", "O", "O", "O", "O", "O", "O", "O", "O", "O", "O", "O", "O", "O", "O", "O", "O", "O", "O", "O", "O", "O", "O", "O", "O", "O", "O", "O", "O", "Ti", "Ti", "Ti", "Ti", "Ti", "Ti", "Ti", "Ti", "Ti", "Ti", "Ti", "Ti", "Ti", "Pb", "Pb", "Pb", "Pb", "Pb", "Pb", "Pb", "Pb", "Pb", "Pb", "Pb", "Pb", "Pb"], "cell": [[5.564, 0.0, 0.0], [0.0, 5.564, 0.0], [0.000319, 0.0, 47.501054]], "positions": [[1.446975, 1.357035, 47.467798], [1.392258, 1.392211, 7.97748], [1.389465, 1.39135, 15.94659], [4.171922, 1.392136, 7.977546], [4.171313, 1.391258, 15.9501], [1.4318, 4.147706, 47.488954], [1.39231, 4.171864, 7.977484], [1.389608, 4.172343, 15.946442], [4.171974, 4.171789, 7.977551], [4.171177, 4.172418, 15.949857], [0.01523, 5.555887, 2.02065], [0.000162, 5.563981, 9.970561], [0.003189, 5.563111, 17.94291], [2.77923, 2.781614, 2.007302], [2.782128, 2.781981, 9.973226], [2.773056, 2.781854, 17.932856], [1.390973, 1.388239, 3.996445], [1.38998, 1.389864, 11.966304], [1.385673, 1.387944, 19.940799], [4.176729, 1.387742, 3.991583], [4.174316, 1.389789, 11.966237], [4.15981, 1.380659, 19.924146], [1.390973, 4.173154, 4.001148], [1.390032, 4.174211, 11.966308], [1.386016, 4.175029, 19.942237], [4.176047, 4.173584, 3.992555], [4.174368, 4.174136, 11.966241], [4.16333, 4.178473, 19.9225], [-0.000272, -0.000308, 5.991129], [0.000186, 1.9e-05, 13.961984], [2.784611, 2.780532, 5.992197], [2.78222, 2.782019, 13.959319], [2.789164, 2.770519, 21.905608], [-0.043985, 0.026663, 0.058564], [0.000116, 0.0, 7.977515], [-0.000671, -0.000337, 15.94704], [2.782116, 2.782, 7.977515], [2.780184, 2.781772, 15.949527], [0.001648, -0.001329, 4.010341], [0.000174, 0.0, 11.966273], [0.002923, 0.000261, 19.92941], [2.781684, 2.781641, 3.993277], [2.782174, 2.782, 11.966273], [2.776275, 2.785234, 19.935158], [2.777838, 5.570212, 1.990854], [2.782159, 5.563989, 9.971909], [2.780302, 5.564598, 17.93544], [-0.01068, 2.783768, 1.991696], [0.000131, 2.781989, 9.971879], [-0.004503, 2.781323, 17.937096], [2.783128, -0.00034, 5.989646], [2.782189, 1.1e-05, 13.960637], [0.000294, 2.781353, 5.989592], [0.000217, 2.782011, 13.960666], [0.023573, 2.786559, 21.980009], [1.346598, 1.378818, 23.901489], [1.386963, 1.395378, 31.685269], [1.456136, 1.329472, 39.579959], [4.080038, 1.350958, 23.918087], [4.168963, 1.386622, 31.854823], [4.221098, 1.367602, 39.66942], [4.196889, 1.384446, -0.001094], [1.346737, 4.1693, 23.913876], [1.395675, 4.177378, 31.685269], [1.424041, 4.137506, 39.556872], [4.092742, 4.189866, 23.912889], [4.177675, 4.168622, 31.854823], [4.229098, 4.128188, 39.686027], [4.215423, 4.127668, -0.022767], [-0.06794, -0.016555, 25.864688], [0.117769, 0.000307, 33.736422], [0.116582, -0.061204, 41.600921], [2.669499, 2.759719, 25.870348], [2.664869, 2.782307, 33.736422], [2.825908, 2.710394, 41.593784], [1.325606, 1.392994, 27.880542], [1.386963, 1.395378, 35.787574], [1.474578, 1.317387, 43.580038], [4.102211, 1.360364, 27.810017], [4.168963, 1.386622, 35.618021], [4.233099, 1.355934, 43.546479], [1.3111, 4.137721, 27.872489], [1.395675, 4.177378, 35.787574], [1.436422, 4.145505, 43.589131], [4.107579, 4.182069, 27.811392], [4.177675, 4.168622, 35.618021], [4.254478, 4.110044, 43.54576], [5.462767, 5.564416, 21.907051], [5.43095, 5.55042, 29.804615], [5.446869, 5.563693, 37.669174], [5.620833, 5.51752, 45.54255], [2.788878, 2.76745, 29.803586], [2.899769, 2.781693, 37.669174], [2.881202, 2.712315, 45.520972], [0.137795, 0.013432, 23.907072], [0.000319, 0.0, 31.770046], [-0.072582, 0.053075, 39.616736], [2.880106, 2.804271, 23.901331], [2.782319, 2.782, 31.770046], [2.721126, 2.838865, 39.63356], [2.716615, 2.825427, 0.102424], [0.111576, 0.019056, 27.843906], [0.000319, 0.0, 35.702798], [-0.076038, 0.052882, 43.535479], [2.909749, 2.802332, 27.838997], [2.782319, 2.782, 35.702798], [2.68557, 2.848975, 43.601728], [3.009963, 5.619626, 25.875739], [2.786488, 5.563542, 33.736422], [2.617882, 5.729106, 41.595076], [5.791865, 2.834939, 25.858435], [5.56015, 2.781542, 33.736422], [5.37249, 2.919568, 41.594571], [2.929753, 0.029881, 22.115767], [2.921629, 0.038952, 29.803977], [2.77815, 0.000458, 37.669174], [2.641083, 0.155512, 45.514891], [0.170709, 2.816739, 29.809995], [0.004488, 2.782458, 37.669174], [-0.194458, 2.884483, 45.515976]]}}, "run_times": ["r²SCAN relaxation of a strained layer in the DFT code, 4 runs (20 atoms): 33 to 37 s each on 16 vCPUs (AMD EPYC, Intel Xeon).", "r²SCAN bands and permittivity of a strained layer in the DFT code (20 atoms): 102 s on 16 vCPUs (Intel Xeon).", "r²SCAN, HSE06, dielectric-dependent hybrid and spin–orbit levels of a strained layer in the DFT code, 2 runs (20 atoms): 115 to 195 s each on 16 vCPUs (AMD EPYC, Intel Xeon).", "r²SCAN bands and permittivity of a strained layer in the DFT code (20 atoms): 465 s on 16 vCPUs (Intel Xeon).", "r²SCAN relaxation of the superlattice (120 atoms): 590 s on 16 vCPUs (Intel Xeon)."]}